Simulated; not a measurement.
{"formula": "FrUI6", "space_group": "C2", "property": "refractive index and optical absorption", "method": {"name": "r²SCAN+U by independent particles, moved to HSE06's gap, without excitons, local fields, phonons or spin–orbit coupling", "program": "dft", "known_error": "We have no test on magnets, and in our tests on 54 other crystals with direct gaps over 1.2 eV, it missed the refractive index measured below the gap by 3% on average."}, "notes": ["In a magnet one shift for all transitions is crude, and those within an ion's own shell, which colour many such crystals, are missing. With uranium, spin–orbit coupling could lower the edge by anything from almost nothing to about 1.2 eV, and no value from this spectrum is corrected for that. If p, d or f levels of uranium and I form a band edge, spin–orbit coupling mixes them, which can brighten a weak or forbidden transition, though not one that parity forbids, and can shrink the spread between polarisations. r²SCAN+U misplaces the f levels of uranium, so the transitions from or to them are unreliable.", "Spin–orbit coupling, which is left out, splits a partly filled f shell, and may change the gap and this spectrum markedly.", "The onsets share the error of HSE06's gap. We have no test on such magnets, and in our tests on four magnetic dioxides of actinides HSE06 missed the measured gap by 0.3 eV on average.", "The remaining notes are on the crystal's structure and ground state.", "Nearly all the compounds of Fr from which the hull is built are copies of like elements' compounds, so a missing competing phase is likelier than usual.", "The ground state's moments on uranium are the spins alone, without the orbital moments that spin–orbit coupling brings. The real moments on uranium, and their order, may be quite different, or they may vanish.", "In our tests on UO₂, CeO₂ and CeF₃, the gap in r²SCAN+U was about 1 to 3 eV too narrow (against the measured gaps in Chen and Kaltsoyannis, J. Phys. Chem. C 126, 11426, 2022; Lukens et al., Chemical Science, 2023; and Itoh et al., Journal of Luminescence, 2009).", "r²SCAN+U can choose the wrong magnetic order, or give one to a crystal that really has none."], "caution": "The crystal's structure or ground state is in some doubt; see the notes after the results.", "values": {"refractive_index_at_long_wavelengths": 2.01, "electronic_permittivity": 4.05, "refractive_index_at_589_nm": 2.13, "refractive_index_at_589_nm_by_polarisation": {"at 43° from a": 1.91, "at 32° from b": 2.02, "at 36° from c": 2.42}, "birefringence_at_long_wavelengths": 0.014, "birefringence_at_589_nm": 0.506, "abbe_number": null, "onset_of_direct_absorption_at_1_per_μm_eV": 1.78, "onset_above_band_gap_eV": 0.05, "onset_of_direct_absorption_at_10_per_μm_eV": 2.03, "direct_absorption_at_589_nm_per_μm": 12, "efficiency_of_an_ideal_solar_cell_0.5_μm_thick_by_direct_absorption_percent": 26.4}, "structure": {"cell": {"a": 7.409, "b": 15.518, "c": 7.753, "beta": 97.08}, "sites": [["Fr", "2a", 0, 0, 0], ["U", "2b", 0, 0.2798, 0.5], ["I", "4c", 0.2774, -0.0845, 0.6316], ["I", "4c", 0.2355, 0.1499, 0.3683], ["I", "4c", 0.2372, 0.2753, 0.8342]], "relaxed_in": "r²SCAN+U (U = 1 eV on uranium)", "starting_structure": "a guess, made by putting other elements into another crystal's structure, with its cell estimated from like compounds, by learned potentials and a fit to DFT's volumes"}, "ground_state": {"method": "r²SCAN+U", "program": "dft", "energy_above_hull_meV_per_atom": 53, "magnetic_order": "antiferromagnetic"}, "notes_on_the_results": {"notes": ["Every transition is moved up by 0.74 eV, which makes the least direct gap 1.74 eV, as in HSE06. That is also its band gap, to within 0.02 eV.", "The transition across r²SCAN+U's least direct gap is weak: its Kane energy 2|p|²/m is 0.07 eV, as a mean over polarisations. That is summed over the 2 transitions within about 0.03 eV of the lowest. The first transition at that point whose mean Kane energy is 1 eV or more lies 2.79 eV higher.", "Some polarisation reaches 1 per μm at 1.75 eV, and at 1.95 eV all of them do, a spread of 0.20 eV. The first polarisation lies at 48° from a and the last at 44° from c, 85° apart.", "Up to 9 eV, the mean ε₂, smoothed by 0.1 eV, has 6 peaks, of which the lowest in energy and the most prominent are 1.9 at 2.1 eV, 2.8 at 4.6 eV, 3.9 at 5.6 eV and 4.8 at 8.1 eV.", "Light of 589 nm lies above the direct gap, so the index there is the real part of a complex one, which we haven't tested and which can change fast with the wavelength. The mean index doesn't rise from 656 nm to 486, where it is 2.37 and 2.30, so it has no Abbe number.", "Sunlight (AM1.5G) offers 21.6 mA/cm² above the band gap of 1.73 eV, of which a film 500 nm thick on a mirror, with no reflection at its front, absorbs 20.1. With only the radiative loss of a perfect absorber with that gap, a film's efficiency would be 26.4%.", "The remaining notes are on the crystal's structure and ground state.", "The crystal's relaxation moved far from the starting structure.", "Another structure of this formula, one built by analogy with a form of CsUI₆, in space group C2/m, lies 25 meV per atom below the crystal."]}, "run_times": {"this_property": ["HSE06 single point with band energies (16 atoms, 6 k-points, bands at 3 k-points, spin-polarised): 17 min on 32 vCPUs (Intel Xeon).", "PBEsol+U single point, 2 runs (16 atoms, 4 k-points, spin-polarised): 97 s to 16 min each on 4 vCPUs (Intel Xeon).", "PBEsol+U search for the lowest filling of the orbitals (16 atoms, 4 k-points, spin-polarised, light settings): 16 min on 4 vCPUs (Intel Xeon).", "HSE06 single point with band energies, with its SCF unconverged, 2 runs (16 atoms, 6 k-points, bands at 3 k-points, spin-polarised): 3.6 to 5.0 min each on 32 vCPUs (Intel Xeon).", "r²SCAN+U single point with independent-particle optics, 2 runs (16 atoms, 72 k-points, spin-polarised): 8.6 min (1 k-point for the optics, 57 empty bands) and 3.8 h (165 empty bands, k·p interpolation between the k-points) on 16 vCPUs (Intel Xeon).", "Together these used 80 vCPU-hours."]}}